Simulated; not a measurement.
{"material": "amorphous SiO₂/largely crystalline HfO₂ with an oxide layer of 75% Sr and 25% Mg", "family": "dipole layers between amorphous silica and largely crystalline hafnia", "design": {"dopant": "Mg", "codopant": "Sr", "share": 75}, "added_cations_1e14_per_cm2": {"Mg": 1.81, "Sr": 5.44}, "method": "Learned potentials made this structure. NEP89 quenched the two films, and PET-MAD relaxed them, and then, with every mass set to 25 u, melted the middle of the stack at 5000 K, held it at 3200 K for 4.5 ps, cooled it to 1400 K in 9 ps and then to 100 K, and relaxed it. r²SCAN at 500 eV (PAW, Γ point, dipole correction) then relaxed it for up to 12 steps, towards 0.12 eV/Å. Atoms tagged 0 stayed where the potentials put them, and those tagged 2 moved as one body. The undoped stacks' and crystalline oxides' values were calculated beforehand in the DFT code, with the same PAW files. A threshold shift is the vacuum step of a blank, which is the same stack with a layer of HfO₂, less this stack's.", "check_against_measurements": "This method missed its check: for six elements, differences between mean shifts were 0.32 V off, where 0.25 was allowed and predicting no change gives 0.44. That supports a large change's direction, and not its size. The other quantities are unchecked. Measured with Sr alone, in other stacks: the most negative of five caps of unknown dose (Kirsch et al., Applied Physics Letters, 2008), whose shifts were 0.25 to 0.6 V in size (Sivasubramani et al., VLSI Symposium 2007).", "limits": "There is no silicon channel, gate metal or fixed charge, and the layer was put at the interface by hand. The potentials have no explicit long-range electrostatics. PET-MAD's energies favour large dipoles more than r²SCAN's do, so it probably exaggerates differences between layers. The slab's free faces can set its gap. The melt's height is fixed by an assumed volume for each oxide, which the added thickness mostly repeats.", "note": "This is one small glass. Its step scatters from glass to glass by 0.6 to 1.2 V, depending on the layer, so only the mean of many is a prediction. A state's shares are as the DFT code divides it among the atoms, and another division would give other shares.", "zero_of_the_shifts": "The blank only adds HfO₂ to HfO₂, which should shift nothing, yet its vacuum step lies 0.26 ± 0.05 V from that of the stack with no layer, for an unknown cause. So the zero of these shifts is unsure by about that much, and those from the blank were mostly more negative than the measured ones.", "threshold_shift_of_all_cells_V": {"mean": -1.016, "standard_error": 0.078, "cells": 127, "mean_from_the_stack_with_no_layer": -0.744}, "r2SCAN": {"vacuum_step_hafnia_less_silica_eV": -0.511, "slab_gap_eV": 3.658, "highest_filled_state_shares": {"O": 0.93, "Si": 0.07, "Hf": 0.0, "Mg": 0.0, "Sr": 0.0}, "lowest_empty_state_shares": {"O": 0.65, "Si": 0.27, "Hf": 0.01, "Mg": 0.0, "Sr": 0.06}, "threshold_shift_V": -0.907, "largest_force_left_eV_per_angstrom": 0.113, "dopants": {"Mg": {"effective_coordination_number": 4.26, "oxygen_bond_angstrom": 2.023, "share_of_its_oxygens_on_Si": 0.44, "share_of_its_oxygens_on_Hf": 0.67}, "Sr": {"effective_coordination_number": 5.15, "oxygen_bond_angstrom": 2.526, "share_of_its_oxygens_on_Si": 0.61, "share_of_its_oxygens_on_Hf": 0.43}}, "Si_O_Si_bridges": 41, "oxygens_on_one_Si": 13, "O_O_bonds": 0}, "structure_from_the_learned_potentials": {"cell_angstrom": [10.5, 10.5, 29.0], "elements": "O O O O O O Si O O O O O Si Si O O Si O O Si O O Si Si O O O Si O Si Si O O O O O Si O O O Si O O Si Si Si O Si Si Si Si Si O O Si Si O O O O O Si O O Si O O O O O O O Hf O Hf Hf O Hf Hf Hf O Hf O O O O O O O Hf Hf O Hf Hf O O O O Hf O O O Hf O O O O Hf O O O O O Hf O O O Hf Hf Hf O Hf O O O Hf Hf O O O O O O O O O O Hf Hf O O O Hf O O Mg Sr O O Sr O O O Sr Sr Sr Mg O Sr O", "tags": "1101110100001111010000111111010101100110101000101111100111111001100000012111212122221221212121112122112121121112211121111222212211221222212111221111111111111111", "positions_angstrom": [[9.248, 4.82, 10.108], [4.046, 4.327, 9.835], [5.738, 10.232, 6.4], [3.784, 7.653, 11.798], [3.379, 9.909, 15.068], [5.23, 2.865, 12.855], [6.43, 6.566, 7.628], [5.268, 8.82, 16.295], [1.25, 0.537, 7.513], [0.655, 1.933, 5.393], [3.642, 8.702, 6.838], [6.142, 5.999, 9.15], [6.061, 4.251, 12.565], [3.868, 8.381, 10.397], [10.089, 1.193, 9.154], [4.342, 1.317, 10.944], [0.728, 7.141, 8.029], [5.988, 3.486, 8.198], [9.621, 7.134, 5.482], [8.644, 1.46, 8.367], [10.139, 5.967, 7.786], [3.02, 0.403, 5.72], [4.841, 7.0, 12.862], [0.749, 2.761, 16.221], [8.039, 8.324, 14.518], [8.873, 2.993, 12.066], [1.626, 4.133, 16.388], [5.048, 10.073, 15.333], [0.461, 9.756, 5.287], [4.085, 0.163, 9.866], [0.999, 1.764, 8.55], [4.424, 7.092, 14.37], [2.16, 6.698, 7.377], [0.568, 7.081, 9.672], [5.036, 5.476, 12.335], [4.944, 6.432, 6.914], [1.363, 0.512, 5.896], [8.03, 2.444, 9.499], [7.977, 9.782, 12.274], [7.773, 0.113, 8.141], [5.63, 4.388, 9.377], [8.379, 9.39, 5.971], [8.727, 5.563, 16.27], [7.14, 9.61, 7.028], [4.124, 10.233, 6.777], [3.674, 7.267, 7.549], [3.141, 1.27, 13.396], [10.28, 2.947, 6.377], [2.274, 0.523, 14.567], [7.129, 9.011, 13.401], [2.614, 3.687, 10.29], [8.376, 3.534, 10.663], [0.89, 10.349, 14.215], [0.056, 8.493, 7.434], [9.87, 8.713, 5.981], [3.885, 2.147, 12.289], [1.404, 4.713, 10.188], [2.811, 3.261, 11.84], [7.069, 4.526, 13.763], [10.082, 2.85, 15.147], [6.679, 4.102, 10.925], [9.252, 5.818, 6.43], [8.962, 2.128, 6.915], [2.827, 9.641, 10.228], [0.137, 5.692, 10.571], [9.746, 4.379, 5.786], [3.961, 7.389, 9.144], [6.796, 8.162, 7.691], [7.65, 5.815, 6.836], [4.055, 0.388, 8.271], [0.745, 3.134, 7.693], [2.174, 2.241, 9.557], [5.248, 6.635, 22.182], [5.231, 9.388, 19.719], [5.294, 0.318, 18.189], [8.766, 5.669, 18.258], [5.247, 2.751, 23.656], [7.008, 8.286, 19.55], [3.497, 4.047, 23.286], [1.819, 0.448, 18.451], [1.748, 2.752, 23.658], [6.999, 9.298, 23.283], [10.498, 0.269, 21.897], [6.997, 2.798, 21.701], [8.892, 1.651, 19.858], [5.25, 8.004, 23.654], [5.247, 10.444, 23.708], [5.255, 1.574, 19.995], [3.496, 2.797, 21.701], [1.662, 5.998, 17.776], [3.498, 9.298, 23.283], [4.97, 4.583, 16.567], [6.995, 4.048, 23.286], [10.372, 3.076, 19.605], [5.164, 6.877, 20.079], [3.122, 4.539, 18.584], [3.498, 0.27, 21.894], [0.182, 4.729, 18.542], [8.746, 6.634, 22.184], [0.001, 8.048, 21.697], [3.694, 6.986, 17.9], [8.73, 6.926, 20.052], [10.498, 9.295, 23.285], [0.323, 2.117, 17.73], [3.499, 5.52, 21.897], [0.145, 9.92, 17.974], [1.765, 9.554, 19.918], [1.747, 6.634, 22.181], [3.538, 1.85, 18.031], [10.29, 7.193, 17.976], [6.995, 1.724, 18.046], [8.748, 8.003, 23.655], [8.747, 10.444, 23.713], [7.062, 3.025, 19.588], [6.883, 6.875, 18.097], [1.762, 6.946, 19.826], [10.499, 2.795, 21.704], [8.647, 0.357, 17.998], [10.482, 8.386, 19.573], [3.66, 2.973, 19.678], [1.999, 1.667, 15.775], [5.249, 1.384, 22.183], [3.499, 8.047, 21.699], [1.747, 5.193, 23.709], [5.247, 5.194, 23.71], [5.207, 5.513, 18.378], [1.748, 1.384, 22.185], [8.749, 2.753, 23.658], [3.388, 9.787, 18.006], [5.319, 4.127, 19.876], [8.744, 5.194, 23.712], [6.996, 5.52, 21.896], [5.283, 0.968, 16.12], [7.001, 8.048, 21.698], [1.747, 8.002, 23.652], [7.0, 0.272, 21.896], [1.749, 10.443, 23.711], [3.509, 8.26, 19.534], [10.497, 4.048, 23.288], [8.81, 0.399, 16.089], [7.065, 4.384, 18.088], [8.713, 4.175, 19.902], [8.75, 1.385, 22.187], [10.495, 5.52, 21.898], [7.009, 9.699, 18.007], [3.43, 3.399, 16.684], [7.531, 8.451, 10.41], [8.764, 9.428, 19.674], [1.729, 1.908, 20.004], [9.549, 4.898, 13.92], [1.705, 7.146, 16.188], [6.305, 7.771, 12.564], [5.195, 9.417, 10.201], [6.621, 6.73, 15.614], [10.212, 8.591, 15.761], [6.924, 3.097, 15.976], [3.494, 7.886, 15.968], [10.406, 6.105, 12.068], [9.333, 1.008, 13.615], [5.932, 10.003, 13.964]]}, "structure_after_r2SCAN": {"cell_angstrom": [10.5, 10.5, 29.0], "elements": "O O O O O O Si O O O O O Si Si O O Si O O Si O O Si Si O O O Si O Si Si O O O O O Si O O O Si O O Si Si Si O Si Si Si Si Si O O Si Si O O O O O Si O O Si O O O O O O O Hf O Hf Hf O Hf Hf Hf O Hf O O O O O O O Hf Hf O Hf Hf O O O O Hf O O O Hf O O O O Hf O O O O O Hf O O O Hf Hf Hf O Hf O O O Hf Hf O O O O O O O O O O Hf Hf O O O Hf O O Mg Sr O O Sr O O O Sr Sr Sr Mg O Sr O", "tags": "1101110100001111010000111111010101100110101000101111100111111001100000012111212122221221212121112122112121121112211121111222212211221222212111221111111111111111", "positions_angstrom": [[9.314, 4.818, 10.104], [4.107, 4.247, 9.751], [5.738, 10.232, 6.4], [3.852, 7.631, 11.785], [3.57, 9.701, 14.806], [5.332, 2.825, 12.804], [6.43, 6.566, 7.628], [5.483, 8.687, 16.078], [1.25, 0.537, 7.513], [0.655, 1.933, 5.393], [3.642, 8.702, 6.838], [6.142, 5.999, 9.15], [6.134, 4.216, 12.466], [3.92, 8.381, 10.4], [10.091, 1.193, 9.15], [4.478, 1.355, 10.834], [0.728, 7.141, 8.029], [6.087, 3.548, 8.096], [9.621, 7.134, 5.482], [8.644, 1.46, 8.367], [10.139, 5.967, 7.786], [3.02, 0.403, 5.72], [4.956, 6.898, 12.733], [0.928, 2.512, 15.989], [8.215, 8.149, 14.275], [8.956, 2.924, 11.995], [1.823, 3.868, 16.127], [5.223, 9.909, 15.094], [0.461, 9.756, 5.287], [4.17, 0.14, 9.852], [0.999, 1.764, 8.55], [4.636, 6.923, 14.257], [2.16, 6.698, 7.377], [0.594, 7.075, 9.661], [5.072, 5.386, 12.162], [4.944, 6.432, 6.914], [1.363, 0.512, 5.896], [8.036, 2.453, 9.469], [8.123, 9.619, 12.054], [7.773, 0.113, 8.141], [5.69, 4.364, 9.321], [8.379, 9.39, 5.971], [8.958, 5.39, 16.042], [7.14, 9.61, 7.028], [4.124, 10.233, 6.777], [3.674, 7.267, 7.549], [3.286, 1.152, 13.248], [10.28, 2.947, 6.377], [2.433, 0.289, 14.347], [7.289, 8.852, 13.192], [2.678, 3.654, 10.254], [8.438, 3.52, 10.629], [1.08, 10.108, 13.914], [0.056, 8.493, 7.434], [9.87, 8.713, 5.981], [3.998, 2.112, 12.208], [1.487, 4.704, 10.13], [2.903, 3.228, 11.801], [7.186, 4.532, 13.602], [10.274, 2.613, 14.904], [6.753, 4.071, 10.849], [9.252, 5.818, 6.43], [8.962, 2.128, 6.915], [2.902, 9.662, 10.274], [0.228, 5.671, 10.556], [9.746, 4.379, 5.786], [3.961, 7.389, 9.144], [6.796, 8.162, 7.691], [7.65, 5.815, 6.836], [4.055, 0.388, 8.271], [0.745, 3.134, 7.693], [2.179, 2.217, 9.553], [5.475, 6.437, 21.907], [5.449, 9.19, 19.444], [5.52, 0.109, 17.922], [8.992, 5.462, 18.036], [5.474, 2.553, 23.38], [7.236, 8.094, 19.286], [3.724, 3.849, 23.01], [2.038, 0.238, 18.18], [1.975, 2.554, 23.383], [7.226, 9.1, 23.008], [10.725, 0.07, 21.622], [7.224, 2.599, 21.426], [9.098, 1.454, 19.597], [5.477, 7.805, 23.378], [5.474, 10.245, 23.432], [5.482, 1.374, 19.714], [3.722, 2.598, 21.426], [1.874, 5.784, 17.528], [3.724, 9.1, 23.008], [5.178, 4.382, 16.316], [7.222, 3.849, 23.01], [10.581, 2.865, 19.353], [5.387, 6.679, 19.807], [3.33, 4.337, 18.32], [3.724, 0.071, 21.619], [0.41, 4.517, 18.299], [8.972, 6.435, 21.908], [0.228, 7.85, 21.422], [3.915, 6.788, 17.647], [8.958, 6.732, 19.78], [10.725, 9.097, 23.009], [0.464, 1.905, 17.486], [3.726, 5.322, 21.621], [0.384, 9.702, 17.688], [1.99, 9.368, 19.657], [1.974, 6.435, 21.906], [3.756, 1.651, 17.763], [10.52, 6.986, 17.718], [7.228, 1.521, 17.755], [8.975, 7.804, 23.379], [8.974, 10.246, 23.437], [7.278, 2.814, 19.312], [7.104, 6.678, 17.845], [1.986, 6.748, 19.559], [10.725, 2.597, 21.428], [8.878, 0.15, 17.734], [10.718, 8.192, 19.303], [3.876, 2.768, 19.407], [2.124, 1.346, 15.612], [5.476, 1.186, 21.908], [3.726, 7.848, 21.424], [1.974, 4.995, 23.434], [5.474, 4.995, 23.435], [5.434, 5.312, 18.13], [1.974, 1.185, 21.91], [8.976, 2.555, 23.383], [3.596, 9.575, 17.733], [5.537, 3.919, 19.601], [8.971, 4.995, 23.436], [7.223, 5.321, 21.621], [5.456, 0.812, 15.857], [7.228, 7.85, 21.423], [1.974, 7.804, 23.377], [7.227, 0.073, 21.62], [1.975, 10.245, 23.436], [3.732, 8.064, 19.275], [10.723, 3.849, 23.012], [9.029, 0.144, 15.823], [7.286, 4.182, 17.818], [8.926, 3.973, 19.638], [8.976, 1.187, 21.911], [10.722, 5.322, 21.622], [7.24, 9.501, 17.758], [3.642, 3.206, 16.443], [7.641, 8.272, 10.267], [9.003, 9.233, 19.401], [1.95, 1.711, 19.728], [9.753, 4.723, 13.822], [1.922, 6.898, 15.919], [6.425, 7.625, 12.368], [5.263, 9.385, 10.151], [6.845, 6.553, 15.403], [10.43, 8.345, 15.48], [7.084, 2.909, 15.713], [3.696, 7.72, 15.806], [10.569, 6.062, 12.059], [9.517, 0.788, 13.417], [6.1, 9.855, 13.724]]}, "run_times": ["melt and quench of 2 cells with the learned potential PET-MAD, 64 runs (160 atoms): 2,063 to 6,401 s each on 4 vCPUs (AMD EPYC, Intel Xeon).", "r²SCAN relaxation, 127 runs (160 atoms): 87 to 799 s each on 16 vCPUs (AMD EPYC, Intel Xeon).", "HSE06 single point, 4 runs (160 atoms): 402 to 529 s each on 16 vCPUs (AMD EPYC)."]}